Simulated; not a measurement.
{"formula": "Cr6GaSi", "space_group": "Pm-3", "property": "magnetic ground state among collinear orders", "method": {"name": "r²SCAN", "program": "dft", "known_error": "On metals of V to Ni other than oxides and halides in our tests, it told rightly whether a magnet has a net moment or is an antiferromagnet in 82 of 96, made strong magnets' net moments 14% too large on average, and gave moments to 13 of 22 that have no magnetic order. Its competing phases and elements may have used any of our builds. Put on one zero, their energies agreed within 0.13 meV per atom in nine of ten, but about one magnetic run in fifty ended in another state."}, "notes": ["The moments are spins alone, and a site's is that within a sphere whose radius is about 0.4 of its atom's shortest bond.", "r²SCAN puts the magnetic metals Cr, Fe and Co too low in energy beside many of their compounds, so one that has been made can seem unstable, most of all where that element is among its competing phases.", "Plain r²SCAN's moments in the antiferromagnetic metals that we tested were about right where the measured ones are large, but 1 to 2 μB too high where those are about 2 μB or less. Plain r²SCAN also gives moments, small or large, to many metals that have no magnetic order."], "caution": "Some of these results are doubtful; see the notes after them.", "structure": {"cell": {"a": 4.631}, "sites": [["Cr", "6f", 0.2556, 0, 0.5], ["Ga", "1a", 0, 0, 0], ["Si", "1b", 0.5, 0.5, 0.5]], "relaxed_in": "r²SCAN", "starting_structure": "a calculated one, made by putting other elements into a structure from the Materials Project or the Crystallography Open Database and relaxing it with the learned potential PET-OMat"}, "values": {"magnetic_order": "antiferromagnetic", "kind_of_order_is_decided_in_this_method": true, "net_moment_μB_per_formula_unit": 0.0, "site_moments_μB": {"Cr": [1.89, -1.89]}, "list_of_orders": [{"order": "the ground state's order (spins opposed in all of the Cr–Cr pairs at 2.26 Å and all at 2.37 Å)", "energy_meV_per_magnetic_atom": -114}, {"order": "spins opposed in all of the Cr–Cr pairs at 2.26 Å and none at 2.37 Å (0.4 μB on only 1/3 of the Cr)", "energy_meV_per_magnetic_atom": -0.2}, {"order": "no moments", "energy_meV_per_magnetic_atom": 0}]}, "ground_state": {"method": "r²SCAN", "program": "dft", "energy_above_hull_meV_per_atom": 74}, "notes_on_the_results": {"notes": ["By their coarse meshes of k-points, the list's energies can be several meV off.", "Spins are opposed in all of the Cr–Cr pairs at 2.26 Å and in all at 2.37 Å. The spins form alternating (111) layers, 1.4 Å apart.", "This is the lowest state found from 25 collinear starts. The list's distances and energies, per Cr, are from rougher runs with fewer k-points, on one structure close to the final one. With the two compared states relaxed and with the full k-points, this state lies 53 meV per Cr below the state without moments.", "In its magnetic order, a distortion strains the crystal by up to 1.0%, which is averaged out in the structure that is given."]}}